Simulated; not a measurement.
{"formula": "Ni4AgIn", "space_group": "F-43m", "property": "magnetocrystalline anisotropy and orbital moments", "method": {"name": "r²SCAN with spin–orbit coupling, by second variation with a local stand-in for r²SCAN's exchange–correlation kernel in the spins' response", "program": "dft", "known_error": "We haven't tested its orbital moments against measurements."}, "notes": ["Orbital moments are means over a site's atoms, within atomic spheres, in second variation, and positive where parallel to the atom's spin.", "The finest k-mesh has 512 points, with 55 empty bands and a smearing of 0.1 eV."], "caution": "The crystal's structure or ground state is in some doubt; see the notes after the results.", "structure": {"cell": {"a": 6.801}, "sites": [["Ni", "16e", 0.6251, 0.6251, 0.6251], ["Ag", "4a", 0, 0, 0], ["In", "4c", 0.25, 0.25, 0.25]], "relaxed_in": "r²SCAN", "starting_structure": "a calculated one from the Alexandria database"}, "values": {"anisotropy_constant_MJ_per_m3": null, "spin_magnetisation_T": 0.27, "orbital_moments_μB": {"spins along a": {"Ni": 0.041}}}, "ground_state": {"method": "r²SCAN", "program": "dft", "energy_above_hull_meV_per_atom": 128, "magnetic_order": "ferromagnetic", "kind_of_order_is_decided_in_this_method": false}, "notes_on_the_results": {"notes": ["Spin–orbit coupling is added to the collinear state by second variation. In r²SCAN the spin moments within atomic spheres are Ni 0.49 μB.", "The crystal and its order are cubic, so to second order in the coupling no direction is favoured. The fourth-order constant that is left isn't calculated. In a metal it is usually some hundredths of a MJ/m³, but can be much more where an atom has a large orbital moment.", "The remaining notes are on the crystal's structure and ground state.", "The magnetic order is undecided, since the lowest states are too close to rank with confidence. DFT often gives a metal weak moments that the real one lacks, so this one's may not be real."]}, "run_times": {"this_property": ["r²SCAN single point with force-theorem magnetic anisotropy (6 atoms, 8×8×8 k-mesh, spin-polarised): 53 s on 4 vCPUs (Intel Xeon)."]}}